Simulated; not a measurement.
{"formula": "GaAl", "space_group": "P-1", "property": "optical response and colour of a metal", "method": {"name": "r²SCAN", "program": "dft", "known_error": "In our tests on 21 metals, its reflectance near 633 nm missed the measured one by 4 percentage points in the median, but by 19 to 28 in copper, TiN and AuAl₂, and in an earlier test by 38 in VN."}, "notes": ["The spectrum is that of independent particles, without local fields or spin–orbit coupling. The free electrons' damping isn't calculated, but taken as 0.1 eV. The transitions between bands are smeared by 0.1 eV, and their lifetimes, which would smooth peaks and dips, are left out.", "A reflectance is a flat surface's at normal incidence, and the colour is that of its mirror reflection in daylight. They and ε are means over polarisations. The film is free-standing and has that mean ε, and the sunlight is AM1.5G. The sphere is far smaller than the wavelength, and a value for a range is a mean over photon energy.", "The lowest plasmon is taken as the first energy at which ε₁ rises through zero with an ε₂ under 2, or under 5 if that zero is sharp. The strongest peak of energy loss can lie far higher. Over 8 eV ε₁ often grazes zero, so the plasmon can be many eV wide, and another zero could have counted. Its energy hasn't been tested against measurement.", "The remaining notes are on the crystal's structure and ground state.", "The crystal's structure is within 0.1 Å of space group C2/m."], "structure": {"cell": {"a": 2.9, "b": 4.835, "c": 5.014, "alpha": 100.01, "beta": 106.4, "gamma": 90.45}, "sites": [["Ga", "2i", 0.1211, 0.3618, 0.2427], ["Al", "2i", 0.3722, 0.1331, 0.7452]], "relaxed_in": "r²SCAN", "starting_structure": "a calculated one from the Alexandria database"}, "values": {"unscreened_plasma_energy_of_free_electrons_eV": 11.87, "least_unscreened_plasma_energy_over_polarisations_eV": 11.3, "polarisation_of_plasmon_and_onset": "none, as they are those of the mean ε", "lowest_plasmon_eV": 14.67, "interband_onset_eV": null, "reflectance_percent": {"450 nm": 93, "550 nm": 93, "633 nm": 93, "650 nm": 93}, "permittivity_at_633_nm": {"ε1": -65, "ε2": 22}, "interband_ε2": {"0.5 eV": 183, "0.75 eV": 92, "1 eV": 69, "1.25 eV": 57, "1.5 eV": 53, "2 eV": 18, "3 eV": 4.7, "5 eV": 0.94}, "plasmonic_quality_−ε1/ε2_at_633_nm": 3.0, "colour_CIELAB": {"L*": 97, "a*": 0, "b*": 0, "C*": 0}, "sunlight_absorbed_by_an_opaque_piece_percent": 7, "daylight_through_a_10_nm_film_percent": 7, "width_of_hyperbolic_range_eV": 0.0, "absorption_of_a_small_sphere_in_water_um2_per_um3": {"400 to 700 nm": 1.7, "700 to 1350 nm": 0.64}, "mean_interband_ε2_from_800_to_2500_nm": 81}, "ground_state": {"method": "r²SCAN", "program": "dft", "energy_above_hull_meV_per_atom": 92, "magnetic_order": "none"}, "notes_on_the_results": {"notes": ["The free electrons' plasma energy is 11.87 eV (12.4 at 29° from b, 11.9 at 8° from a and 11.3 at 39° from c). With the transitions between bands, the lowest plasmon lies at 14.67 eV, where the mean ε₁ rises through zero and ε₂, with the free electrons' part, is 0.04.", "The mean ε₂ of the transitions between bands is already over 1 at 0.3 eV, the lowest energy that is looked at, so no onset is given. A clear window, in which it stays under 1 just above the plasmon, is looked for only where the plasmon lies under 5 eV.", "At 633 nm, depending on the polarisation, the reflectance runs from 91 to 94%, a contrast of 3 points.", "The absorption of a small sphere of it in water has no strong, clear peak between 0.5 and 5 eV, but rises to 16 μm² per μm³ by 5 eV. The sphere's plasmon needs ε₁ near −3.5 and a small ε₂."]}, "run_times": {"this_property": ["r²SCAN single point with independent-particle optics (4 atoms, 960 k-points, 480-point k-mesh for the optics, 40 bands, k·p interpolation between the k-points): 3.2 min on 4 vCPUs (AMD EPYC)."]}}